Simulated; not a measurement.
{"material": "amorphous Si₇₆B₂₄ oxynitride with 5% N", "nominal_atomic_percent": {"B": 8.47, "N": 3.24, "O": 61.48, "Si": 26.82}, "how_its_cells_were_made": "The learned potential PET-MAD-S 1.6 cooled 6 melts of about 102 atoms (starting temperature 4400 to 4500 K) at 120 K/ps, with its pressure corrected to DFT's, to 45% of their starting temperature, and then to 300 K in a few ps. VASP, in r²SCAN+rVV10 without spin, then relaxed each glass's atoms and volume at 0 K. Springs kept the hot anions from pairing. So fast a quench leaves more disorder than a real glass has, and the composition may really crystallise or unmix.", "caution": "Some of these results are doubtful; see the notes after them.", "cell": "Number 5 of 6. One cell's values scatter about the glass's.", "atoms_in_the_cell": {"B": 8, "N": 4, "O": 62, "Si": 28}, "structure": {"method": "A learned potential's quench, last relaxed in r²SCAN+rVV10 by our DFT code.", "cubic_cell_side_angstrom": 11.438, "positions_angstrom": {"B": [[7.48, 4.66, 7.1], [1.93, 6.33, 0.05], [11.08, 1.25, 10.63], [10.33, 4.22, 2.39], [10.96, 4.98, 4.49], [4.57, 5.29, 5.8], [8.21, 1.05, 9.16], [1.47, 6.33, 7.9]], "N": [[1.13, 7.29, 6.83], [3.43, 0.1, 9.7], [4.09, 4.82, 6.89], [8.0, 11.14, 8.9]], "O": [[10.46, 2.46, 10.76], [3.91, 3.12, 0.5], [5.12, 6.58, 8.68], [7.98, 1.67, 10.39], [10.17, 6.48, 10.81], [5.99, 6.38, 2.45], [3.64, 8.7, 9.82], [7.57, 8.58, 7.72], [8.05, 6.57, 9.32], [7.25, 10.63, 4.28], [6.36, 9.42, 2.05], [1.65, 9.96, 6.16], [6.5, 4.31, 8.0], [8.65, 8.67, 3.1], [8.27, 3.75, 6.48], [10.43, 0.09, 11.03], [4.36, 4.18, 9.56], [7.65, 6.01, 6.81], [3.9, 7.69, 3.59], [1.61, 7.58, 11.0], [7.53, 1.24, 5.93], [9.84, 7.28, 7.48], [9.78, 1.36, 3.31], [8.76, 1.9, 8.21], [1.36, 9.13, 8.71], [8.63, 2.75, 1.28], [2.33, 1.05, 0.74], [5.42, 10.22, 11.14], [8.42, 0.19, 1.4], [7.79, 6.42, 0.48], [11.43, 11.22, 4.65], [2.54, 6.45, 8.74], [1.62, 10.19, 11.12], [0.63, 2.23, 4.35], [5.24, 0.93, 4.87], [4.38, 10.27, 3.72], [1.9, 9.53, 3.55], [10.57, 10.22, 1.99], [5.51, 7.69, 0.25], [3.13, 5.7, 11.35], [10.05, 1.79, 5.9], [11.34, 3.36, 2.1], [0.94, 5.72, 0.76], [3.47, 8.39, 7.28], [2.44, 3.1, 2.6], [10.72, 7.53, 1.81], [5.14, 5.74, 4.74], [9.05, 9.25, 0.46], [2.59, 0.43, 4.56], [5.61, 5.04, 0.23], [6.41, 8.12, 4.35], [0.41, 5.46, 8.01], [10.6, 5.7, 5.57], [5.51, 9.93, 8.55], [7.21, 1.63, 3.28], [9.92, 5.09, 1.44], [4.18, 1.24, 2.51], [9.95, 4.46, 3.7], [0.84, 4.77, 4.11], [3.74, 9.19, 1.48], [0.88, 1.14, 10.1], [8.58, 4.29, 10.53]], "Si": [[10.79, 1.27, 4.56], [9.75, 8.8, 1.91], [8.89, 2.81, 11.08], [7.11, 9.95, 8.41], [5.02, 4.93, 8.28], [1.51, 10.65, 4.7], [8.65, 5.9, 10.64], [3.41, 9.15, 3.07], [8.66, 2.16, 6.63], [3.81, 7.49, 8.58], [8.27, 7.11, 7.82], [9.63, 10.77, 0.73], [11.08, 6.44, 6.89], [5.28, 9.15, 0.89], [10.85, 6.25, 0.82], [7.17, 9.25, 3.45], [4.07, 0.42, 3.9], [3.21, 2.12, 1.55], [8.5, 1.51, 2.32], [1.02, 3.35, 3.28], [1.86, 8.76, 7.18], [4.2, 4.48, 11.13], [4.52, 10.36, 9.79], [2.14, 0.3, 10.71], [1.95, 8.94, 10.2], [6.82, 0.74, 4.59], [6.23, 6.37, 0.85], [5.37, 7.03, 3.77]]}}, "density": {"method": "The volume that VASP's r²SCAN+rVV10 gave after the learned potential's quench.", "known_error": "It was 4% from the measured density (root mean square) in 45 oxide glasses and dense films.", "g_per_cm3": 2.13}, "thermal_conductivity": {"method": "Calculated by the harmonic theory of Allen and Feldman, in r²SCAN+rVV10 without spin, by our plane-wave PAW DFT code. That relaxed the cell's atoms again at its volume, to 0.003 eV/Å, and found its force constants by perturbation theory, at 500 eV and Γ. They were interpolated to 4×4×4 wavevectors, with the long-ranged forces of the Born charges. A mode's diffusivity sums its couplings to the others by the heat flux, and we gave that sum's delta function a Gaussian's standard deviation of 1.6 meV, which is four spacings of the lower half of the modes. The modes have Bose–Einstein statistics, and the structure is frozen at every temperature. Anharmonicity, the long free paths of sound waves, any electrons' heat and a film's interfaces are left out.", "known_error": "It usually reads low, and it failed its check on films. For about 55 bulk oxide glasses at room temperature, it gave a median 0.8 of the measured value, and 0.65 to 1.1 for eight in ten. About a quarter of those were measured as diffusivities, which we multiplied by our own heat capacities. For 19 oxide and nitride films the median was 0.8 too, but that range was 0.5 to 1.6, and it predicted the changes between one laboratory's films no better than assuming none. In–Zn and In–Ga–Zn oxides read 0.45 to 0.75, and no oxide of Hf or Zr could be checked. Other temperatures are nearly unchecked, and the cold values can be much lower still, as Si₃N₄'s was at 100 K.", "at_300_k_w_per_m_k": 0.76, "along_x_y_and_z_at_300_k_w_per_m_k": [0.728, 0.846, 0.706], "by_temperature_w_per_m_k": {"100 K": 0.373, "150 K": 0.52, "200 K": 0.625, "250 K": 0.702, "300 K": 0.76, "400 K": 0.841, "500 K": 0.892, "600 K": 0.926}}, "dielectric_response": {"method": "Perturbation theory in r²SCAN+rVV10 by our DFT code, on a shifted 2×2×2 mesh, with the ions' part from the harmonic modes at Γ. One soft mode can dominate that part in a cell.", "known_error": "These weren't themselves checked against measurements. In 356 oxide cells both constants were a median 2% above those of a method in VASP, whose static constant erred by about 25% against measured oxides. That one was 1.6 to 1.8 times too high for five of nine films with much La or Zr, and only 0.4 to 0.6 of the four highest measured constants, those of Nb₂O₅, SrTa₂O₆, LaLuO₃ and a bismuth borate.", "electronic_dielectric_constant": 2.19, "static_dielectric_constant": 3.73, "mean_born_charges_e": {"B": 2.07, "N": -1.63, "O": -1.58, "Si": 3.14}}, "notes_on_the_results": {"caution": ["In this cell, as last relaxed in r²SCAN+rVV10 by our DFT code, boron has only two neighbours within 2 Å at 1 of 8 sites. The learned potential's fast quench often leaves such atoms, which a real glass needn't have. In r²SCAN+rVV10, cells with them typically have a harmonic mode at 1,800 to 2,100 cm⁻¹, which cells without them lack."]}, "run_times": ["r²SCAN+rVV10 relaxation, perturbation theory with a field and Allen–Feldman sums in our DFT code (102 atoms): 522 s on 16 vCPUs (AMD EPYC)."]}